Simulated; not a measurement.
{"formula": "LuHCl2", "space_group": "P6_3/mmc", "property": "Bader charges", "method": {"name": "r²SCAN+rVV10, with Bader's analysis of the density", "program": "our DFT code", "known_error": "In our tests on over 100 crystals, our DFT code's and VASP's mean charges of an element differed by 0.01 e in the median, and by about 0.3 e at most, in perchlorates, where our DFT code's match a calculation with all the electrons."}, "notes": ["A Bader charge is not an oxidation state: in a salt it's usually smaller, and in an alloy it also counts how the atoms share the space.", "Our own script averages the atoms' charges, and gives any maximum of the density on a bond between two like atoms of a non-metal or metalloid to those atoms.", "The remaining notes are on the crystal's structure and ground state.", "The gap of a halide in r²SCAN+rVV10 is typically 25 to 35% too narrow, by our tests."], "values": {"mean_charges_e": {"Lu": 2.03, "H": -0.62, "Cl": -0.71}, "mean_basin_volumes_Å3": {"Lu": 12.5, "H": 6.5, "Cl": 27.2}}, "structure": {"cell": {"a": 3.615, "c": 12.968}, "sites": [["Lu", "2b", 0, 0, 0.25], ["H", "2c", "1/3", "2/3", 0.25], ["Cl", "4f", "1/3", "2/3", 0.6158]], "relaxed_in": "r²SCAN+rVV10", "starting_structure": "a calculated one from the Alexandria database"}, "ground_state": {"method": "r²SCAN+rVV10", "program": "our DFT code", "energy_above_hull_meV_per_atom": 0, "magnetic_order": "none"}, "run_times": {"this_property": ["Our DFT code, r²SCAN+rVV10 single point with Bader charges (8 atoms, 300 k-points): 12 s on 4 vCPUs (Intel Xeon)."]}}